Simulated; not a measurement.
{"formula": "BaF", "space_group": "R-3m", "property": "band gap", "method": {"name": "HSE06, without phonons or spin–orbit coupling", "program": "dft", "known_error": "In our tests HSE06 closed several narrow gaps, of up to 0.3 eV, and an optical one of 0.75 eV. A zero can also be false where the real crystal has a lower symmetry."}, "notes": ["The calculation keeps the crystal's symmetry, so it could miss a gap that needs orbitals or charges to order, or atoms to pair."], "structure": {"cell": {"a": 4.479, "c": 20.911}, "sites": [["Ba", "3a", 0, 0, 0], ["Ba", "3b", 0, 0, 0.5], ["F", "6c", 0, 0, 0.1256]], "relaxed_in": "r²SCAN", "starting_structure": "a calculated one from the Alexandria database"}, "values": {"band_gap_eV": 0.0}, "ground_state": {"method": "r²SCAN", "program": "dft", "energy_above_hull_meV_per_atom": 90, "band_gap_eV": 0.0, "magnetic_order": "none"}, "run_times": {"this_property": ["HSE06 single point with band energies (4 atoms, 108 k-points, bands at 7 k-points): 35 s on 16 vCPUs (AMD EPYC)."]}}